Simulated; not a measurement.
{"formula": "La3MnInS7", "space_group": "P6_3", "property": "magnetic ordering temperature, exchange couplings and magnons", "method": {"name": "r²SCAN linear response, with a classical Monte Carlo", "program": "The DFT code and UppASD 6.0.2"}, "notes": ["These values belong to the calculated collinear order, which may well not be the real one, and another order would have others.", "The spins are turned slightly, with all the electrons free to relax, and the energy is mapped on E = −Σ J e·e over pairs of unit vectors, so a positive J favours parallel spins.", "The magnons are from linear spin-wave theory without anisotropy.", "The Curie–Weiss temperature is much rougher than an ordering temperature, and can have the wrong sign where couplings compete.", "A coupling's neighbours are the number of such pairs that an atom of its first site has, on average.", "With the same couplings, quantum spins S would have mean-field and Curie–Weiss temperatures (S + 1)/S times as large as these classical ones.", "The remaining notes are on the crystal's structure and ground state.", "r²SCAN can choose the wrong magnetic order, or give one to a crystal that really has none."], "caution": "Some of these results are doubtful; see the notes after them.", "structure": {"cell": {"a": 10.237, "c": 6.33}, "sites": [["La", "6c", 0.1473, 0.375, 0], ["Mn", "2a", 0, 0, 0.3006], ["In", "2b", "1/3", "2/3", 0.4268], ["S", "2b", "1/3", "2/3", 0.8064], ["S", "6c", 0.0846, 0.5711, 0.2591], ["S", "6c", 0.095, 0.2321, 0.5672]], "relaxed_in": "r²SCAN", "starting_structure": "a guess, made by putting other elements into another crystal's structure, and relaxing or resizing it with learned potentials"}, "values": {"neel_temperature_K": null, "mean_field_temperature_K": 266, "curie_weiss_temperature_K": -274, "model_keeps_the_order": true, "magnon_bandwidth_meV": 27, "fastest_magnon_speed_km_per_s": 13, "slowest_magnon_speed_km_per_s": 0.81, "mean_spins_with_what_they_induce_μB": {"Mn": 4.95}, "chief_couplings": [{"pair": "Mn–Mn", "distance_Å": 3.17, "neighbours": 2, "spins": "opposed", "J_meV": -34.8}, {"pair": "Mn–Mn", "distance_Å": 6.33, "neighbours": 2, "spins": "parallel", "J_meV": -0.5}, {"pair": "Mn–Mn", "distance_Å": 9.5, "neighbours": 2, "spins": "opposed", "J_meV": -0.13}]}, "ground_state": {"method": "r²SCAN", "program": "dft", "energy_above_hull_meV_per_atom": 0, "magnetic_order": "antiferromagnetic"}, "notes_on_the_results": {"notes": ["In this calculation it is an insulator.", "All of one atom's couplings add up to: Mn +68.6 meV. In such a sum each counts as positive where it favours this order. The model fades them out between 7 and 14 Å, and each sum is of the faded ones, though the chief couplings are given whole. In the model, parallel spins lie 70 meV per spin above this order, with the structure held.", "In the model this order is stable against every small turn, so no spiral, canting or other order lies lower.", "In a classical Monte Carlo (UppASD) it orders at 14 K, against 266 K in mean field. Its couplings of over a twentieth of the strongest join the spins only into chains. The Monte Carlo's figure then rests on what little holds the order together, and on the shape of the sample that was simulated, so it isn't given as a value. Whether and where the real crystal orders would also depend on quantum fluctuations and on the anisotropy, which is left out.", "The response is on a k-mesh of 45 points, with a smearing of 0.05 eV.", "For Cr, Mn, Fe and Ni, r²SCAN's couplings are usually too strong (judging by Alaei et al., arXiv:2504.15764). Classical spins order too low, which partly hides that in the temperature.", "The remaining notes are on the crystal's structure and ground state.", "Without a U, the gap in r²SCAN of a compound with moments on an open d shell can be several times too narrow."]}, "run_times": {"this_property": ["r²SCAN single point (24 atoms, 45 k-points, spin-polarised, light settings): 23 s on 16 vCPUs (AMD EPYC).", "r²SCAN single point with exchange couplings (24 atoms, 45 k-points, spin-polarised): 2.8 min on 16 vCPUs (Intel Xeon).", "UppASD, classical Heisenberg Monte Carlo temperature scan with the model's ground state and spin waves (2 spins and 50 couplings per cell, supercells of some thousands of spins): 2.7 min on 2 vCPUs (AMD EPYC).", "Together these used 57 vCPU-minutes."]}}